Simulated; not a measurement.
{"formula": "C2H10N2Nd2O16S4", "space_group": "P-1", "property": "band gap", "method": {"name": "HSE06, without phonons or spin–orbit coupling", "program": "our DFT code"}, "notes": ["HSE06's band edges were sought on its k-mesh, at points where the ground state's bands lie at or near their edges, and where its own levels pointed to a narrower gap. So a place that symmetry doesn't fix is usually taken from those bands, and is only rough.", "Real 4f levels can lie within the gap, and absorb light below it.", "Coordinates of k are in the reciprocal axes of the conventional cell.", "The remaining notes are on the crystal's structure and ground state.", "Nd is calculated as trivalent, with its 4f electrons held in the core, so their moment and levels are left out. Its PAW file is pslibrary's, regenerated with an added f projector that was set by agreement with VASP."], "structure": {"cell": {"a": 5.447, "b": 7.15, "c": 9.681, "alpha": 86.56, "beta": 82.7, "gamma": 80.14}, "sites": [["N", "2i", 0.2188, 0.2656, 0.0085], ["H", "2i", 0.0656, 0.4386, 0.8482], ["H", "2i", 0.0882, 0.1758, 0.0243], ["H", "2i", 0.2624, 0.5414, 0.9429], ["H", "2i", 0.2913, 0.276, 0.1009], ["H", "2i", 0.365, 0.2077, 0.9379], ["Nd", "2i", 0.2062, 0.2214, 0.4597], ["C", "2i", 0.1133, 0.456, 0.952], ["S", "2i", 0.2917, 0.8399, 0.7452], ["S", "2i", 0.2989, 0.7143, 0.3343], ["O", "2i", 0.1006, 0.7381, 0.7034], ["O", "2i", 0.1251, 0.5751, 0.386], ["O", "2i", 0.1547, 0.8974, 0.3935], ["O", "2i", 0.202, 0.9359, 0.8742], ["O", "2i", 0.3391, 0.7303, 0.1839], ["O", "2i", 0.3695, 0.9731, 0.6283], ["O", "2i", 0.4661, 0.3418, 0.6029], ["O", "2i", 0.4707, 0.2968, 0.2418]], "relaxed_in": "r²SCAN+rVV10", "starting_structure": "a measured one from the Crystallography Open Database"}, "values": {"band_gap_eV": 7.66, "gap_type": "indirect", "valence_top_at": "near k = (0.04, −0.3, 0.43)", "conduction_bottom_at": "Γ", "least_direct_gap_eV": 7.7, "least_direct_gap_at": "zone-boundary point k = (0, 0, 0.5)"}, "ground_state": {"method": "r²SCAN+rVV10", "program": "our DFT code", "energy_above_hull_meV_per_atom": 50, "band_gap_eV": 6.41, "magnetic_order_without_4f_moments": "none"}, "notes_on_the_results": {"on_the_method": {"known_error": "In our tests on 19 crystals other than halides to which it gave over 6 eV, HSE06 missed the measured gap, mostly an edge of absorption, by 0.65 eV on average, and was usually too narrow."}}, "run_times": {"this_property": ["Our DFT code, HSE06 single point with band energies (36 atoms, 18 k-points, bands at 7 k-points): 3.4 min on 16 vCPUs (AMD EPYC)."]}}